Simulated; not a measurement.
{"formula": "NiAu2GaO4", "space_group": "P-3m1", "property": "Mössbauer parameters", "of": {"nucleus": "197Au"}, "method": {"name": "r²SCAN", "program": "dft", "known_error": "Those of linear gold(I) were 11 to 38% too small, and those of square-planar gold(III) up to 1.9 mm/s off, most of all where the measured one is near zero. These runs use the DFT code's usual PAW data, as the ground state did."}, "notes": ["The hyperfine field rests on the calculated magnetic order, leaves out its orbital and dipolar parts, which can be as large, and isn't given as a value. It has hardly been tested at this nucleus, and may be several times off.", "Spin–orbit coupling is left out, which can move the gradients at and beside Au. In our tests it moved some heavy elements' by next to nothing, and Bi's in Bi₂Se₃ by over half.", "The gradients are those of the magnetic state, whose order, uneven filling of the orbitals or slight distortion can give a site a gradient or an asymmetry that the structure's symmetry forbids.", "The remaining notes are on the crystal's structure and ground state.", "r²SCAN+U can choose the wrong magnetic order, or give one to a crystal that really has none."], "caution": "The crystal's structure or ground state is in some doubt; see the notes after the results.", "values": {"sites": {"Au": {"isomer_shift_mm_per_s": null, "quadrupole_splitting_mm_per_s": -1.99, "Vzz_1e21_V_per_m2": -18.8, "asymmetry": 0.05, "Vzz_axis": "along c (towards a neighbouring O)", "contact_hyperfine_field_T": null}}}, "structure": {"cell": {"a": 2.99, "c": 12.189}, "sites": [["Ni", "1a", 0, 0, 0], ["Au", "2d", "1/3", "2/3", 0.2463], ["Ga", "1b", 0, 0, 0.5], ["O", "2d", "1/3", "2/3", 0.0827], ["O", "2d", "1/3", "2/3", 0.4184]], "relaxed_in": "r²SCAN+U (U = 2.4 eV on Ni)", "starting_structure": "a calculated one from the Open Quantum Materials Database"}, "ground_state": {"method": "r²SCAN+U", "program": "dft", "energy_above_hull_meV_per_atom": 3, "magnetic_order": "antiferromagnetic"}, "notes_on_the_results": {"notes": ["The parameters are for atoms at rest. Velocities are for the γ ray of 77.3 keV. They are calculated without the U, on the structure and in the magnetic order that r²SCAN+U gave. The splitting has the sign of eQVzz, for the ground level's tabulated quadrupole moment Q of +547 mb (Stone, IAEA, INDC(NDS)-0833, 2021).", "At Au the isomer shift comes out as +0.19 mm/s.", "At Au the calculation gives a contact hyperfine field of size 7.5 T.", "By Löwdin's projections in the DFT code, Au's d orbitals hold 9.49 electrons, and dxy + dx²−y² − (dxz + dyz)/2 − dz² is +0.39, with z along the axis of Vzz. These counts move charge from anions to cations, so they compare only between sites with like neighbours, and to about 0.03 electron. A positive imbalance makes Vzz more positive, but uneven p orbitals, which aren't counted, often outweigh it.", "The isomer shift is against a source in Pt, from the density at the nucleus by a straight line that is fitted to the measured shifts of 12 sites. It misses those by nearly a fifth of their range, so the shift isn't given as a value.", "The remaining notes are on the crystal's structure and ground state.", "In its magnetic order, a distortion strains the crystal by up to 0.7% and shifts atoms by up to 0.03 Å, which is averaged out in the structure that is given.", "The electrons with a U may settle in several states, and this is the lowest that a search found in this cell.", "The crystal comes out as a metal with its U, which suits insulators: a U favours moments, and an order of charges or orbitals that would open a gap can be missed."]}, "run_times": {"this_property": ["r²SCAN single point with electric field gradients (16 atoms, 1,152 k-points, spin-polarised): 66 s on 16 vCPUs (Intel Xeon).", "r²SCAN single point with electric field gradients on a coarser k-mesh as a check (16 atoms, 480 k-points, spin-polarised): 62 s on 16 vCPUs (Intel Xeon).", "r²SCAN single point (16 atoms, 64 k-points, spin-polarised): 62 s on 4 vCPUs (AMD EPYC).", "r²SCAN single point, 2 runs (16 atoms, 480 k-points, spin-polarised): 66 to 83 s each on 16 vCPUs (AMD EPYC).", "Together these used 78 vCPU-minutes."]}}